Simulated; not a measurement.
{"formula": "Y2Rh5Zn2In", "space_group": "P4/mbm", "property": "orbital make-up of the electronic states", "method": {"name": "r²SCAN, with Löwdin's projections of the states", "program": "our DFT code", "known_error": "In our tests on 61 crystals, our DFT code and VASP agreed within 0.05 eV on a centre and 1 point on a share nine times in ten, but another choice of orbitals often changes a share by 10 to 60% of itself, and typically moves a centre by 0.1 eV, or by 0.3 for an early metal's d and 0.7 for a metal's p."}, "notes": ["Our DFT code projects the states on free atoms' orbitals, made orthogonal by Löwdin's method, and our own script averages over energy, so counts and shares are approximate.", "A shell's centre is the mean energy of the middle 80% of its filled states, over all its element's atoms, and its marks are the means around their 10% and 90% points. Its count includes its share of the bonds, so a formally empty shell has one too.", "In our tests against measurement (in arXiv:1505.05245 and arXiv:2007.11150), r²SCAN put the d states of Zn and Cd 1.6 to 3.2 eV too high.", "Energies are from the Fermi level, and states are counted down to −12 eV, or −17 for Y 4d, Zn 3d, In 5s and In 5p. A shell may have gaps between its marks, so its centre is a mean and needn't be a level. Weight in a distant band can pull a mark far out, and the centre too.", "Densities of states are of both spins, and are converged to about 5%, except beside narrow peaks and in dips. Those at the Fermi level are averaged over about 0.1 eV, so beside a steep edge they take in its tail.", "The rest of the states lies in shells that aren't named, such as most elements' outer s, or in no orbital, as between the atoms. Most metals' empty p shells aren't projected on, so their neighbours' counts and shares take in part of that weight.", "The d shell of Y is wide enough to take in part of the neighbours' states, so its weight in the filled states and at the Fermi level can be too high.", "These states are calculated without spin–orbit coupling, which would split In 5p."], "values": {"filled_shells": {"Y 4d": {"electrons_per_atom": 2.0, "centre_eV": -2.6, "lower_mark_eV": -5.6, "upper_mark_eV": -0.7}, "Rh 4d": {"electrons_per_atom": 8.5, "centre_eV": -2.02, "lower_mark_eV": -3.8, "upper_mark_eV": -0.7}, "Zn 3d": {"electrons_per_atom": 9.9, "centre_eV": -7.21, "lower_mark_eV": -7.4, "upper_mark_eV": -6.6}, "In 5s": {"electrons_per_atom": 1.1, "centre_eV": -6.04, "lower_mark_eV": -7.6, "upper_mark_eV": -2.8}, "In 5p": {"electrons_per_atom": 2.1, "centre_eV": -2.83, "lower_mark_eV": -5.3, "upper_mark_eV": -0.7}}, "states_at_the_fermi_level_per_eV_per_atom": 0.56, "mean_states_per_eV_per_atom_in_ranges_from_the_fermi_level": {"−1.5 to 0 eV": 1.19, "−0.3 to 0 eV": 0.57, "0 to 0.3 eV": 0.5, "0 to 1.5 eV": 0.36}, "shares_at_the_fermi_level_percent": {"Rh 4d": 53, "Y 4d": 15, "In 5p": 8, "In 5s": 1, "Zn 3d": 1, "the rest": 22}, "states_at_the_fermi_level_per_eV_per_atom_of_its_element": {"Y 4d": 0.41, "Rh 4d": 0.6, "Zn 3d": 0.017, "In 5s": 0.055, "In 5p": 0.47}}, "structure": {"cell": {"a": 9.594, "c": 3.66}, "sites": [["Y", "4g", 0.1747, 0.6747, 0], ["Rh", "2c", 0, 0.5, 0.5], ["Rh", "8j", 0.0692, 0.2071, 0.5], ["Zn", "4g", 0.377, 0.877, 0], ["In", "2a", 0, 0, 0]], "relaxed_in": "r²SCAN", "starting_structure": "a calculated one from the Alexandria database"}, "ground_state": {"method": "r²SCAN", "program": "our DFT code", "energy_above_hull_meV_per_atom": 34, "magnetic_order": "none"}, "notes_on_the_results": {"notes": ["Within 1.5 eV of the Fermi level the density of states, per eV and atom and averaged over about 0.1 eV, is highest (1.60) at −1.05 eV. Within 1.5 eV of the Fermi level it is lowest (0.16) at +0.80 eV."]}, "run_times": {"this_property": ["Our DFT code, r²SCAN single point with density of states (20 atoms, 160 k-points, 882-point k-mesh for the density of states): 80 s on 16 vCPUs (Intel Xeon)."]}}